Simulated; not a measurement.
{"formula": "Ti3Ni2Rh2", "space_group": "C2/m", "property": "Bader charges", "method": {"name": "r²SCAN, with Bader's analysis of the density", "program": "our DFT code", "known_error": "In our tests on over 100 crystals, our DFT code's and VASP's mean charges of an element differed by 0.01 e in the median, and by about 0.3 e at most, in perchlorates, where our DFT code's match a calculation with all the electrons."}, "notes": ["A Bader charge is not an oxidation state: in a salt it's usually smaller, and in an alloy it also counts how the atoms share the space.", "Our own script averages the atoms' charges, and gives any maximum of the density on a bond between two like atoms of a non-metal or metalloid to those atoms.", "Electrons between the atoms, as in an electride, count as an atom's unless the density has a maximum there."], "structure": {"cell": {"a": 8.12, "b": 3.823, "c": 6.289, "beta": 101.82}, "sites": [["Ti", "2a", 0, 0, 0], ["Ti", "4i", 0.3998, 0, 0.3031], ["Ni", "4i", 0.1358, 0, 0.433], ["Rh", "4i", 0.3043, 0, 0.8579]], "relaxed_in": "r²SCAN", "starting_structure": "a calculated one from the Alexandria database"}, "values": {"mean_charges_e": {"Ti": 1.38, "Ni": -0.77, "Rh": -1.29}, "mean_basin_volumes_Å3": {"Ti": 9.7, "Ni": 14.3, "Rh": 18.9}}, "ground_state": {"method": "r²SCAN", "program": "our DFT code", "energy_above_hull_meV_per_atom": 84, "magnetic_order": "none"}, "run_times": {"this_property": ["Our DFT code, r²SCAN single point with Bader charges (7 atoms, 972 k-points): 27 s on 16 vCPUs (Intel Xeon)."]}}